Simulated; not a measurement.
{"formula": "MnRu4Ga3", "space_group": "I4/mmm", "property": "relaxed structure and formation energy", "method": {"name": "r²SCAN", "program": "dft", "known_error": "On magnetic metals in our tests, it missed measured formation enthalpies by 0.08 eV per atom and volumes by 2% on average. Its competing phases and elements may have used one too. Put on one zero, their energies agreed within 0.13 meV per atom in nine of ten, but about one magnetic run in fifty ended in another state."}, "notes": ["A learned potential took the relaxation's first steps, and DFT finished it. No distortion of lower symmetry was looked for, except any that an order of spins or orbitals brings, so the crystal may be unstable against one.", "The hull is built from a list of measured and predicted phases of these elements, in the same method. Most of those were relaxed by a learned potential and then loosely by DFT, which in a few left the potential's cell as it was.", "In our tests the cohesive energies of 22 transition metals missed by 0.4 eV per atom on average, and a compound carries its elements' errors in proportion.", "The states at the Fermi level are averaged over about 0.1 eV.", "A label such as Ga1 counts that element's sites, in the structure's order.", "The formation energy is relative to antiferromagnetic δ-Mn (lower in r²SCAN than its usual form), hcp Ru and α-Ga.", "Our list of phases has no other structure of this formula, so none was compared.", "r²SCAN can give a metal moments that are too large, or that the real one lacks, and can choose the wrong order."], "structure": {"cell": {"a": 4.226, "c": 11.978}, "sites": [["Mn", "2a", 0, 0, 0], ["Ru", "8g", 0, 0.5, 0.1249], ["Ga", "2b", 0, 0, 0.5], ["Ga", "4e", 0, 0, 0.2496]], "relaxed_in": "r²SCAN", "before_relaxation": {"source": "a calculated one from the Alexandria database", "space_group": "I4/mmm", "cell": {"a": 4.261, "c": 12.073}, "sites": [["Mn", "2a", 0, 0, 0], ["Ru", "8g", 0, 0.5, 0.1246], ["Ga", "2b", 0, 0, 0.5], ["Ga", "4e", 0, 0, 0.2492]]}}, "values": {"formation_energy_eV_per_atom": -0.337, "energy_above_hull_meV_per_atom": 0, "cohesive_energy_eV_per_atom": 4.95, "band_gap_eV": 0.0, "states_at_fermi_level_per_eV_per_atom": 0.7, "unenhanced_sommerfeld_coefficient_mJ_per_K2_per_mol_of_atoms": 1.65, "density_g_per_cm3": 10.38, "volume_Å3_per_atom": 13.37, "magnetic_order": "antiferromagnetic", "kind_of_order_is_decided_in_this_method": true, "net_moment_μB_per_formula_unit": 0.0, "dimensions_of_bonding": 3, "is_polar": false, "nearest_neighbours_Å": {"Mn–Ru": 2.59, "Ru–Ga": 2.59}, "neighbours": {"Mn": "8 Ru at 2.59 Å and 6 Ga at 2.99 Å", "Ru": "6 Ga at 2.59 Å, 2 Mn at 2.59 Å and 6 Ru (5 at 2.99 and 1 at 3.00 Å)", "Ga1": "8 Ru at 2.59 Å, 4 Mn at 2.99 Å and 2 Ga at 3.00 Å", "Ga2": "8 Ru at 2.59 Å, 5 Ga (4 at 2.99 and 1 at 3.00 Å) and 1 Mn at 2.99 Å"}, "lowest_mixture_of_other_formulas": [{"formula": "MnRu6Ga5", "space_group": "Cmmm", "share_of_atoms": 0.75, "formation_energy_eV_per_atom": -0.335, "structure_is_from": "Alexandria"}, {"formula": "Ru2MnGa", "space_group": "Fm-3m", "share_of_atoms": 0.25, "formation_energy_eV_per_atom": -0.337, "structure_is_from": "the Materials Project"}], "energy_above_that_mixture_meV_per_atom": -1}, "notes_on_the_results": {"notes": ["The relaxed crystal is itself among the listed phases, one from Alexandria."]}, "run_times": {"relaxation_and_ground_state": ["The learned potential PET-OMat, first guess at the structure, which DFT may not use (8 atoms): 11 s on 4 vCPUs (Intel Xeon).", "r²SCAN single point, 10 runs (spin-polarised): from 6 s (16 atoms, 196 k-points, light settings) to 2.3 min (16 atoms, 288 k-points, light settings) on 4 vCPUs, summing to 4.6 min.", "r²SCAN single point (32 atoms, 128 k-points, spin-polarised, light settings): 29 s on 16 vCPUs (AMD EPYC).", "r²SCAN single point, 3 runs (spin-polarised): from 4 s (32 atoms, 128 k-points, light settings) to 5 s (32 atoms, 288 k-points) on one H100 GPU, summing to 12 s.", "r²SCAN relaxation (8 atoms, 400 k-points, spin-polarised, 6 steps): 32 s on 4 vCPUs (Intel Xeon).", "r²SCAN relaxation, 2 runs (spin-polarised, 4 steps): 32 s (16 atoms, 576 k-points) and 46 s (32 atoms, 120 k-points) on 16 vCPUs (AMD EPYC).", "r²SCAN relaxation (16 atoms, 200 k-points, spin-polarised, 4 steps): 4 s on one H100 GPU.", "r²SCAN single point with band energies (32 atoms, 288 k-points, bands at 118 k-points, spin-polarised): 6 s on one H100 GPU.", "Together these used 50 vCPU-minutes and 22 s of an H100."]}}